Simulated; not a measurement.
{"formula": "NbVRh", "space_group": "Imma", "property": "relaxed structure and formation energy", "method": {"name": "r²SCAN", "program": "dft", "known_error": "On alloys and other crystals with few anions or none in our tests, it missed measured formation enthalpies by 0.05 eV per atom and volumes by 1.5% on average. Its competing phases and elements may have used any of our builds. Put on one zero, their energies agreed within 0.13 meV per atom in nine of ten, but about one magnetic run in fifty ended in another state."}, "notes": ["A learned potential took the relaxation's first steps, and DFT finished it. No distortion of lower symmetry was looked for, except any that an order of spins or orbitals brings, so the crystal may be unstable against one.", "The hull is built from a list of measured and predicted phases of these elements, in the same method. Most of those were relaxed by a learned potential and then loosely by DFT, which in a few left the potential's cell as it was.", "In our tests the cohesive energies of 22 transition metals missed by 0.4 eV per atom on average, and a compound carries its elements' errors in proportion.", "The states at the Fermi level are averaged over about 0.1 eV.", "The formation energy is relative to bcc Nb, bcc V and fcc Rh.", "Our list of phases has no other structure of this formula, so none was compared."], "structure": {"cell": {"a": 4.916, "b": 5.258, "c": 7.02}, "sites": [["Nb", "4e", 0, 0.25, 0.6189], ["V", "4c", 0.25, 0.25, 0.25], ["Rh", "4a", 0, 0, 0]], "relaxed_in": "r²SCAN", "before_relaxation": {"source": "a calculated one from the Alexandria database", "space_group": "Imma", "cell": {"a": 4.957, "b": 5.285, "c": 7.064}, "sites": [["Nb", "4e", 0, 0.25, 0.6188], ["V", "4c", 0.25, 0.25, 0.25], ["Rh", "4a", 0, 0, 0]]}}, "values": {"formation_energy_eV_per_atom": -0.359, "energy_above_hull_meV_per_atom": 25, "cohesive_energy_eV_per_atom": 5.87, "band_gap_eV": 0.0, "states_at_fermi_level_per_eV_per_atom": 0.95, "unenhanced_sommerfeld_coefficient_mJ_per_K2_per_mol_of_atoms": 2.25, "density_g_per_cm3": 9.03, "volume_Å3_per_atom": 15.12, "magnetic_order": "none", "dimensions_of_bonding": 3, "is_polar": false, "nearest_neighbours_Å": {"V–V": 2.46, "V–Rh": 2.51, "Nb–V": 2.87}, "neighbours": {"Nb": "6 V (2 at 2.87 and 4 at 3.04 Å), 6 Rh (4 at 2.91 and 2 at 2.98 Å) and 4 Nb (2 at 3.07 and 2 at 3.11 Å)", "V": "2 V at 2.46 Å, 4 Rh at 2.51 Å and 6 Nb (2 at 2.87 and 4 at 3.04 Å) [icosahedron]", "Rh": "4 V at 2.51 Å, 2 Rh at 2.63 Å and 6 Nb (4 at 2.91 and 2 at 2.98 Å) [icosahedron]"}, "lowest_mixture_of_other_formulas": [{"formula": "V3Rh", "space_group": "Pm-3n", "share_of_atoms": 0.444, "formation_energy_eV_per_atom": -0.365, "structure_is_from": "the Materials Project"}, {"formula": "Nb2Rh", "space_group": "P4_2/mnm", "share_of_atoms": 0.333, "formation_energy_eV_per_atom": -0.365, "structure_is_from": "Alexandria"}, {"formula": "NbRh", "space_group": "P4/mmm", "share_of_atoms": 0.222, "formation_energy_eV_per_atom": -0.452, "structure_is_from": "the Materials Project"}], "energy_above_that_mixture_meV_per_atom": 25}, "notes_on_the_results": {"notes": ["No lower state came from starting with parallel or opposed spins."]}, "run_times": {"relaxation_and_ground_state": ["The learned potential PET-OMat, first guess at the structure, which DFT may not use (6 atoms): 9 s on 4 vCPUs (Intel Xeon).", "r²SCAN single point, 14 runs: from 8 s (6 atoms, 7×7×7 k-mesh, light settings) to 26 s (12 atoms, 192 k-points, spin-polarised, light settings) on 4 vCPUs (AMD EPYC), summing to 3.4 min.", "r²SCAN single point, 3 runs (spin-polarised, light settings): from 11 s to 16 s (both of those: 12 atoms, 192 k-points) on 16 vCPUs (AMD EPYC), summing to 41 s.", "r²SCAN relaxation (6 atoms, 432 k-points, 6 steps): 20 s on 4 vCPUs (AMD EPYC).", "r²SCAN single point with band energies (6 atoms, 8×8×8 k-mesh, bands at 369 k-points): 9 s on 16 vCPUs (AMD EPYC).", "Together these used 29 vCPU-minutes."]}}